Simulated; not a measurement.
{"fragment": "Cl", "formula": "Cl", "covered_by": "Cl*, 6 in the cell, or 5.7 a nm²", "face": "δ-Ni₂Si(100)", "about": "Part of a network of reactions for the thermal atomic layer deposition of Ni2Si on itself. The slab was cut from the crystal at rev-vdW-DF2's lattice (a = 5.016, b = 3.715, c = 7.040 Å), and is 6.9 Å thick, with its lowest 44% of atoms held and Ni outermost. In rev-vdW-DF2 it had the lowest surface energy, by only 1 to 3%, of 57 endings of 9 low-index faces that aren't polar, each in its smallest cell, at chemical potentials midway between those of the film's equilibria with its two neighbouring solids. In rev-vdW-DF2's tests of this slab with Cl, CO and an adatom, a finer k-mesh than the energies' moved an energy of adsorption by up to 0.007 eV (0.5%), a wider cell (where the site was the same) by 0.009 eV (0.7%), and more held layers by 0.07 eV (5.0%), where the percentages are of those energies' mean size. The film is taken to be this form of the crystal, though it may grow in another, or be amorphous.", "method": "Plane-wave PAW DFT in our DFT code. rev-vdW-DF2 made the structures and vibrations, from starts that learned potentials proposed, and r²SCAN+rVV10, optB88-vdW and RPBE are single points on those structures. optB88-vdW is close kin to rev-vdW-DF2, so their agreement shows little. RPBE has no dispersion, so it binds large fragments too weakly, to the slab and to each other. A star marks what is adsorbed. Energies are electronic, with no zero-point energy unless they say so. PET-MAD ran with D3 dispersion. The slab is Ni48Si24, with its lowest 32 atoms held, in a cell of 1.05 nm² by 22.5 Å, with a dipole correction. Its k-mesh is 2×2 shifted for structures and 3×3 for energies, which are extrapolated from a Gaussian smearing of 0.2 eV. Each energy had a search for lower electronic states. rev-vdW-DF2's also tested for a magnet, and the other methods have spin only where it found one. In a bond or a structure the slab's atoms are marked (s) and the layer's (l), and z is from the slab's highest atom under the layer alone. Atoms count as bonded within 1.22 times the sum of their covalent radii plus 0.1 Å, and hollows of different stacking aren't told apart. Wavenumbers are with the slab held still, so by the reduced mass the stretch of a bond to one of its atoms is too low, by up to about half where that atom is much the lighter. The layer is held still too, so the stretch of a heavy atom's bond to one of its light atoms can be several times too low. The layer's copies are spectators, and whatever the equation names is added to them. Every structure has that same count, which stay whole on the slab but are arranged anew, and its energy is taken against the layer alone, as its own search arranged it, which needn't be the lowest way. What is added can squeeze the spectators into the rest of a small cell, which can cost more than on a wide face at this coverage. Only a metal atom that is added, bare or in a complex, may bond to spectators, and not if one of its ligands is their like. Any other bond to one counts as another species, and so as another step. Whether such a layer would form, or last at a process's temperature, isn't tested here.", "the_layer_alone_in_rev-vdW-DF2": {"copies_by_their_bonds": {"Cl to 2 Ni": 4, "Cl to 1 Ni and 1 Si": 2}}, "known_errors": ["Against 9 binding energies of H, O and small molecules on Ru, Rh and Ir, derived from measurements, the mean absolute error was 0.33 eV (29% of the mean size) in rev-vdW-DF2, 0.49 (43%) in r²SCAN+rVV10, 0.33 (29%) in optB88-vdW and 0.29 (25%) in RPBE. In rev-vdW-DF2, all of them were too strong. RPBE's error is mostly that of NH₃ and two alkanes, which it binds too weakly or not at all. In rev-vdW-DF2, 7 differences between them of over 0.2 eV (0.61 on average) were 25% off, and 100% had the right sign. So rev-vdW-DF2 missed our pass mark (0.2 eV and 25%, with differences under 50% off and 85% right in sign). Trends between faces are barely tested. No measured case had a halogen, a precursor or a large ligand, or was on Mo or a compound.", "That check is of clean faces. Among spectators only two values were checked, water's binding among O on Ru and CO's barrier to burning among O on Rh (with 0.44 of a layer, against the measured 0.5), and the mean absolute error was 0.18 eV (20% of the mean size) in rev-vdW-DF2, 0.33 (37%) in r²SCAN+rVV10, 0.18 (21%) in optB88-vdW and 0.27 (30%) in RPBE. These are too few for a pass.", "A lower arrangement may exist. A fragment that is no step's reactant has seldom had such a start.", "Of 161 random states and tops on covered faces, a search twice as long from another seed found one lower by over 0.1 eV for 29 (18%), by 1.12 eV at most, and only a higher one for 25. It found one for 1 of the 2 that had none.", "In 14 random cases with no spin in the narrower cells, VASP's r²SCAN+rVV10 gave the saddles' heights over their two ends within 0.008 eV of this program's on average (1.0% of their mean size), and 0.04 eV at worst."], "search": "The learned potential PET-MAD relaxed 64 starts, and then 32 changes to the lowest. Another learned potential relaxed the lowest again. DFT relaxed 5 of the proposed structures.", "reaction": "Cl(g) → Cl*", "its_energy_eV": {"covered": {"rev-vdW-DF2": -3.23, "r²SCAN+rVV10": -3.39, "optB88-vdW": -3.17, "RPBE": -2.62, "range": "0.77 eV, 25% of their mean size (0.22 eV without RPBE)", "signs": "agree"}, "clean": {"rev-vdW-DF2": -3.56, "r²SCAN+rVV10": -3.69, "optB88-vdW": -3.51, "RPBE": -3.08}}, "rise_from_the_clean_face_eV": {"rev-vdW-DF2": 0.33, "r²SCAN+rVV10": 0.29, "optB88-vdW": 0.33, "RPBE": 0.46, "range": "0.17 eV, 48% of their mean size (0.04 eV without RPBE)", "signs": "agree"}, "in_rev-vdW-DF2": {"bonded": "Cl to 2 Ni", "bonded_on_the_clean_face": "Cl to 2 Ni", "bonds_to_the_slab_Å": {"Cl1–Ni(s)": [2.22, 2.31]}, "bader_charge_e": -0.44, "work_function_eV": {"the_layer_alone": 5.86, "with_it": 5.87}, "wavenumbers_cm-1": "77 153 265", "to_the_nearest_spectators_Å": ["Cl1–Cl(l) 3.52", "Cl1–Cl(l) 3.71", "Cl1–Cl(l) 3.72"], "structure_Å": "Cl1 0.00 0.00 1.52; Ni(s) 0.49 0.54 -0.58; Ni(s) -1.20 -1.24 -0.01; Cl(l) -2.43 -2.54 1.40; Cl(l) -2.71 2.54 1.47; Cl(l) 2.68 -2.57 1.47"}, "run_times": ["a search for a fragment's layers with the learned potential PET-MAD (86 atoms): 2,637 s on 16 vCPUs (AMD EPYC).", "anneals by molecular dynamics, and relaxations with a learned potential, and not DFT (78 atoms): 63 s on one shared H100.", "relaxations with a learned potential, and not DFT, 2 runs (78 to 79 atoms): 1 s each on one shared H100.", "rev-vdW-DF2 relaxation of a slab in our DFT code, 9 runs (78 to 79 atoms): 52 to 252 s each on 16 vCPUs (AMD EPYC, Intel Xeon).", "rev-vdW-DF2 single point on a slab in our DFT code, with a search for lower electronic states, 4 runs (78 to 79 atoms): 32 to 295 s each on 16 vCPUs (AMD EPYC, Intel Xeon).", "a search for a fragment's poses with the learned potential PET-MAD (73 atoms): 44 s on 16 vCPUs (AMD EPYC).", "a search for a fragment's poses among spectators with the learned potential PET-MAD (79 atoms): 182 s on 16 vCPUs (Intel Xeon).", "r²SCAN+rVV10 single point on a slab in our DFT code, with a search for lower electronic states, 2 runs (78 to 79 atoms): 116 to 183 s each on 16 vCPUs (AMD EPYC).", "optB88-vdW single point on a slab in our DFT code, with a search for lower electronic states, 2 runs (78 to 79 atoms): 41 to 61 s each on 16 vCPUs (AMD EPYC, Intel Xeon).", "RPBE single point on a slab in our DFT code, with a search for lower electronic states, 2 runs (78 to 79 atoms): 48 to 54 s each on 16 vCPUs (AMD EPYC, Intel Xeon).", "rev-vdW-DF2 force constants of an adsorbate by finite differences in our DFT code (79 atoms): 127 s on 16 vCPUs (Intel Xeon)."]}